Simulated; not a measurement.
{"formula": "C13H13NO3S", "space_group": "P-1", "property": "spin–orbit splittings at the band edges", "method": {"name": "r²SCAN with spin–orbit coupling", "program": "dft", "known_error": "In our tests on 11 semiconductors with no atom heavier than tellurium, r²SCAN's split-off energies were typically 5% under the measured ones (in Carrier and Wei, arXiv:cond-mat/0403409), while its gaps are usually too narrow, and its spin splittings have had only one test against measurement (Sakano et al., arXiv:1205.3005)."}, "notes": ["The bands, and so the gap, were made self-consistent with spin–orbit coupling, with no atom moved.", "The crystal has an inversion, which with time reversal keeps every level twofold, so no band's spins are split.", "Coordinates of k are in the reciprocal axes of the conventional cell.", "The remaining notes are on the crystal's structure and ground state.", "In a crystal of molecules, the gap in r²SCAN+rVV10 was typically 35 to 45% narrower than by G₀W₀ in our tests."], "structure": {"cell": {"a": 8.103, "b": 8.698, "c": 8.875, "alpha": 101.6, "beta": 99.91, "gamma": 102.48}, "sites": [["C", "2i", 0.0268, 0.2452, 0.398], ["C", "2i", 0.0396, 0.0945, 0.3189], ["C", "2i", 0.0971, 0.0428, 0.7083], ["C", "2i", 0.1218, 0.7416, 0.5474], ["C", "2i", 0.1312, 0.7583, 0.0474], ["C", "2i", 0.1711, 0.6494, 0.134], ["C", "2i", 0.2447, 0.027, 0.6544], ["C", "2i", 0.2588, 0.8784, 0.5729], ["C", "2i", 0.259, 0.8968, 0.0546], ["C", "2i", 0.3373, 0.6764, 0.2243], ["C", "2i", 0.3597, 0.5325, 0.8007], ["C", "2i", 0.4253, 0.9268, 0.1463], ["C", "2i", 0.4653, 0.8164, 0.231], ["H", "2i", 0.001, 0.7377, 0.9779], ["H", "2i", 0.0739, 0.5423, 0.1347], ["H", "2i", 0.0901, 0.1612, 0.7701], ["H", "2i", 0.1317, 0.625, 0.4832], ["H", "2i", 0.1338, 0.3513, 0.4165], ["H", "2i", 0.1566, 0.0841, 0.279], ["H", "2i", 0.2291, 0.9843, -0.0101], ["H", "2i", 0.2702, 0.4656, 0.6889], ["H", "2i", 0.3229, 0.6418, 0.8513], ["H", "2i", 0.3761, 0.871, 0.5324], ["H", "2i", 0.3647, 0.4553, 0.8833], ["H", "2i", 0.4525, 0.6191, 0.4264], ["H", "2i", 0.4768, 0.9643, 0.8474], ["O", "2i", 0.312, 0.3259, 0.0858], ["O", "2i", 0.3757, 0.1676, 0.6766], ["O", "2i", 0.4452, 0.3144, 0.3559], ["N", "2i", 0.3753, 0.5661, 0.3157], ["S", "2i", 0.4319, 0.4034, 0.2352]], "relaxed_in": "r²SCAN+rVV10", "starting_structure": "a measured one from the Crystallography Open Database"}, "values": {"r²SCAN_gap_without_the_coupling_eV": 3.98, "r²SCAN_gap_with_the_coupling_eV": 3.98, "valence_top_at": "zone-boundary point k = (0, 0, 0.5)", "conduction_bottom_at": "near k = (0.42, −0.46, 0.29)", "valence_spin_splitting_meV": 0, "valence_spin_splitting_coefficient_α_eV_Å": 0, "conduction_spin_splitting_meV": 0, "conduction_spin_splitting_coefficient_α_eV_Å": 0}, "ground_state": {"method": "r²SCAN+rVV10", "program": "dft", "energy_above_hull_meV_per_atom": 222, "magnetic_order": "none"}, "notes_on_the_results": {"notes": ["Without the coupling, neither edge is a threefold level that lies clear of the other bands, so no split-off energy is given.", "The remaining notes are on the crystal's structure and ground state.", "Its volume ends 7% smaller than in the measured structure from which it began. The calculation leaves out thermal and zero-point expansion."]}, "run_times": {"this_property": ["r²SCAN single point, 2 runs (62 atoms): 11 s (18 k-points) and 44 s (96 k-points) on 16 vCPUs (Intel Xeon).", "r²SCAN single point with band energies, 3 runs (62 atoms, 18 k-points): from 23 s (bands at 30 k-points) to 45 s (bands at 93 k-points) on 16 vCPUs (Intel Xeon), summing to 95 s.", "r²SCAN+SOC single point with band energies (62 atoms, 18 k-points, with a search for the band edges over many further k-points): 33 s on 16 vCPUs (Intel Xeon).", "Together these used 49 vCPU-minutes."]}}